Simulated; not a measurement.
{"formula": "Ti13Se24", "space_group": "P-1", "property": "relaxed structure and formation energy", "method": {"name": "r²SCAN", "program": "dft", "known_error": "On compounds other than oxides and halides in our tests, it missed measured formation enthalpies by 0.06 eV per atom and volumes by 1.6% on average. Its competing phases and elements may have used any of our builds. Put on one zero, their energies agreed within 0.13 meV per atom in nine of ten, but about one magnetic run in fifty ended in another state."}, "notes": ["A learned potential took the relaxation's first steps, and DFT finished it. No distortion of lower symmetry was looked for, except any that an order of spins or orbitals brings, so the crystal may be unstable against one.", "The hull is built from a list of measured and predicted phases of these elements, in the same method. Most of those were relaxed by a learned potential and then loosely by DFT, which in a few left the potential's cell as it was.", "In our tests the cohesive energies of 22 transition metals missed by 0.4 eV per atom on average, and a compound carries its elements' errors in proportion.", "The states at the Fermi level are averaged over about 0.1 eV.", "A label such as Ti1 counts that element's sites, in the structure's order.", "The formation energy is relative to ω-Ti (lower in r²SCAN than its usual form) and trigonal Se.", "Our list of phases has no other structure of this formula, so none was compared."], "values": {"formation_energy_eV_per_atom": -1.317, "energy_above_hull_meV_per_atom": 0, "cohesive_energy_eV_per_atom": 4.6, "band_gap_eV": 0.0, "states_at_fermi_level_per_eV_per_atom": 0.41, "unenhanced_sommerfeld_coefficient_mJ_per_K2_per_mol_of_atoms": 0.97, "density_g_per_cm3": 5.11, "volume_Å3_per_atom": 22.12, "magnetic_order": "none", "dimensions_of_bonding": 3, "is_polar": false, "nearest_neighbours_Å": {"Ti–Se": 2.49}, "neighbours": {"Ti1": "6 Se at 2.58 Å and 2 Ti at 3.00 Å [TiSe₆ octahedron]", "Ti2, Ti3, Ti4, Ti5, Ti7 and Ti8": "6 Se at 2.49 to 2.68 Å [TiSe₆ octahedron, angles 85 to 94°]", "Ti6": "6 Se at 2.56 to 2.60 Å and 1 Ti at 3.00 Å [TiSe₆ octahedron]", "Se1, Se2, Se6, Se7, Se8, Se9, Se10, Se11 and Se12": "3 Ti at 2.49 to 2.59 Å", "Se3, Se4 and Se5": "4 Ti at 2.58 to 2.68 Å"}, "lowest_mixture_of_other_formulas": [{"formula": "TiSe2", "space_group": "P-3m1", "share_of_atoms": 0.649, "formation_energy_eV_per_atom": -1.297, "structure_is_from": "the Materials Project"}, {"formula": "Ti5Se8", "space_group": "C2/m", "share_of_atoms": 0.351, "formation_energy_eV_per_atom": -1.353, "structure_is_by_analogy": true}], "energy_above_that_mixture_meV_per_atom": -1}, "structure": {"cell": {"a": 9.431, "b": 9.448, "c": 10.723, "alpha": 67.78, "beta": 67.7, "gamma": 82.03}, "sites": [["Ti", "1a", 0, 0, 0], ["Ti", "1c", 0, 0.5, 0], ["Ti", "1d", 0.5, 0, 0], ["Ti", "2i", 0.0044, 0.4995, 0.66], ["Ti", "2i", 0.2435, 0.2604, 0.1683], ["Ti", "2i", 0.2445, 0.2422, 0.8373], ["Ti", "2i", 0.248, 0.2547, 0.4971], ["Ti", "2i", 0.4897, 0.0068, 0.3319], ["Se", "2i", 0.0423, 0.7023, 0.7509], ["Se", "2i", 0.043, 0.7065, 0.4175], ["Se", "2i", 0.0493, 0.7089, 0.0809], ["Se", "2i", 0.2057, 0.0368, 0.0898], ["Se", "2i", 0.2064, 0.0357, 0.7496], ["Se", "2i", 0.2069, 0.0461, 0.415], ["Se", "2i", 0.2883, 0.4531, 0.9172], ["Se", "2i", 0.2888, 0.4586, 0.2521], ["Se", "2i", 0.2897, 0.4527, 0.5876], ["Se", "2i", 0.4661, 0.7957, 0.5774], ["Se", "2i", 0.465, 0.7954, 0.2471], ["Se", "2i", 0.4654, 0.7932, 0.9155]], "relaxed_in": "r²SCAN", "before_relaxation": {"source": "a guess, made by putting other elements into another crystal's structure, and relaxing or resizing it with learned potentials", "space_group": "P-1", "cell": {"a": 9.444, "b": 9.46, "c": 10.697, "alpha": 67.84, "beta": 67.75, "gamma": 81.67}, "sites": [["Ti", "1a", 0, 0, 0], ["Ti", "1c", 0, 0.5, 0], ["Ti", "1d", 0.5, 0, 0], ["Ti", "2i", 0.0044, 0.4998, 0.6604], ["Ti", "2i", 0.2442, 0.2587, 0.1686], ["Ti", "2i", 0.2468, 0.2431, 0.8364], ["Ti", "2i", 0.2496, 0.2525, 0.4971], ["Ti", "2i", 0.4908, 0.007, 0.3321], ["Se", "2i", 0.0423, 0.7013, 0.7511], ["Se", "2i", 0.0418, 0.7057, 0.4184], ["Se", "2i", 0.0481, 0.7096, 0.081], ["Se", "2i", 0.2052, 0.0369, 0.0896], ["Se", "2i", 0.2066, 0.0352, 0.7504], ["Se", "2i", 0.2076, 0.0451, 0.4152], ["Se", "2i", 0.2877, 0.4526, 0.9177], ["Se", "2i", 0.2884, 0.4571, 0.2525], ["Se", "2i", 0.2893, 0.4514, 0.5878], ["Se", "2i", 0.4644, 0.7954, 0.5781], ["Se", "2i", 0.4642, 0.7962, 0.247], ["Se", "2i", 0.4656, 0.7931, 0.916]]}}, "notes_on_the_results": {"notes": ["Through its 6 Se, each Ti shares faces with 0 to 2 Ti, edges with 0 to 6 Ti, and corners with 0 to 12 Ti (Ti–Se–Ti 130 to 132°).", "The relaxed crystal is itself among the listed phases, one built by analogy with a form of Ti₁₃S₂₄.", "No lower state came from starting with parallel or opposed spins. The first, coarse run had moments, which died in the relaxation."]}, "run_times": {"relaxation_and_ground_state": ["The learned potential PET-MAD, first guess at the structure, which DFT may not use (37 atoms): 15 s on 4 vCPUs (AMD EPYC).", "r²SCAN single point, 15 runs: from 22 s (37 atoms, 48 k-points, light settings) to 4.6 min (74 atoms, 32 k-points, spin-polarised, light settings) on 16 vCPUs (AMD EPYC), summing to 18 min.", "r²SCAN relaxation, 2 runs (37 atoms, 48 k-points, spin-polarised): 1.8 min (5 steps) and 2.1 min (6 steps) on 16 vCPUs (AMD EPYC).", "r²SCAN single point with band energies (37 atoms, 72 k-points, bands at 196 k-points): 2.2 min on 16 vCPUs (AMD EPYC).", "Together these used 6.5 vCPU-hours."]}}